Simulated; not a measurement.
{"subject": "a clean grain boundary", "material": "Au (fcc)", "boundary": "Σ3 (22-1)/(001)[1-10] asymmetric tilt boundary", "method": "Plane-wave PAW DFT in our DFT code, at 0 K, without vibrations or spin–orbit coupling. The cell is a periodic bicrystal of 42 atoms, with two equivalent boundaries about 15 Å apart. r²SCAN relaxed its atoms (to 0.01 eV/Å, from a shaken start in place of the program's test for saddles) and its third vector, with the other two held at r²SCAN's bulk lattice. The boundary's energy is the bicrystal's excess over the perfect crystal, on the same k-points in the plane. The work of separation is the energy to part one boundary into two faces in the same repeat, so it has no plastic work and no larger reconstruction. The faces are as the cut leaves them, and may keep part of the boundary. r²SCAN relaxed the faces on a coarser mesh, and their energy is on the bicrystal's. The values in PBEsol and RPBE are single points on r²SCAN's structures, scaled evenly to each method's own bulk volume. The bicrystal's mesh has 168 k-points, a Gaussian smearing of 0.15 eV is extrapolated to none, and the smooth cutoff's middle is 450 eV in r²SCAN, 450 eV in PBEsol and 450 eV in RPBE. The search for lower electronic states was on for these energies.", "search": "Potentials only proposed the structures. 1,377 trials, many with annealing, varied the grains' slide and the boundary's number of atoms, in repeats of up to 3 coincidence cells. Most ran on the learned potential NEP89, and the learned potential PET-MAD ranked the best. The first two searches, which were independent, ended on the same energy. No other form came close on the potential, and r²SCAN relaxed this one. The cut is the weakest that the potential found among 18 flat and wavy ones.", "lab_check": "This sort missed its lab check, of clean boundaries in metals. The median of three of our higher-energy boundaries stood for a polycrystal. The energies were measured hot, and ours are at 0 K. Works of separation are unchecked.", "our_tests": "These are of samples from all our crystals. Of 62 boundaries searched again, about three times as long and from other seeds, 4 fell by 3 to 5% in energy and no other by over 1%. In 30, grains 1.7 times as thick changed the energy by 1.3% on average (at most 6.5%), and the excess volume by 0.03 Å (10% of its mean). Relaxing 13 again, with no symmetry and the program's own tolerances and test for saddles, left 12 within 0.5%, while one grain of the other transformed. On six, VASP's r²SCAN was within 3% of our DFT code's in the work of separation, and in the energy within 4%, or 0.003 J/m² for a twin of 0.02.", "geometry": {"disorientation_deg": 60.0, "lower_grain's_directions": {"x": "[1-10]", "y": "[-1-1-4]"}, "r²SCAN_lattice_constants_A": [4.124, 4.124, 4.124], "in_series": ["the misorientation of the (111) twin, on other planes through [1-10], at 54.7° (the plane's inclination to (111))"]}, "boundary_energy_J_m2": {"r²SCAN": 0.263, "PBEsol": 0.36, "RPBE": 0.218}, "work_of_separation_J_m2": {"r²SCAN": 1.69, "PBEsol": 1.95, "RPBE": 0.96}, "agreement": "The methods agree on the sign of the boundary's energy, and span 54% of r²SCAN's value. The methods agree on the sign of the work of separation, and span 59% of r²SCAN's value.", "r²SCAN_plain_faces": {"about": "r²SCAN relaxed the perfect crystal's slab, 14 Å thick or more and in its smallest repeat, at the flat cut on this plane that the potential found weakest. Where the grains' planes differ, it's the mean of their two slabs. The work to those faces is the work of that cleaving less the boundary's energy.", "work_of_cleaving_the_perfect_crystal_J_m2": 2.03, "work_of_separation_to_those_faces_J_m2": 1.76}, "r²SCAN_form": {"about": "A bond joins atoms within 3.52 Å. An atom is disturbed if its nearest shells, of twelve or more atoms, lie, as a root mean square, over a tenth of the shortest bond from their places in either grain. A hole's radius is the distance from its middle to the nearest nucleus. Counts are for one boundary.", "excess_volume_A3_per_A2": 0.23, "repeat_in_coincidence_cells": 1, "repeat's_area_A2": 25.5, "the_boundary's_plane_is": "no mirror or glide plane", "disturbed_atoms_per_nm2": 27.4, "net_bonds_missing_per_nm2": 15.7, "bonds_cut_in_separation_per_nm2": 47.0, "shortest_distances_A": {"bicrystal": {"Au–Au": 2.8}, "bulk": {"Au–Au": 2.92}}, "roomiest_hole's_radius_A": {"bicrystal": 2.2, "bulk": 2.06}}, "r²SCAN_sites": {"about": "The 10 most disturbed of the boundary's unlike sites, and then the bulk's.", "columns": ["element", "height_over_the_boundary_A", "in_each_repeat", "bonds", "shortest_bond_A", "mean_bond_A", "voronoi_volume_A3", "bader_charge_e"], "rows": [["Au", 1.26, 1, 11, 2.81, 2.93, 18.7, 0.0], ["Au", -0.37, 1, 11, 2.81, 2.87, 17.3, -0.02], ["Au", -0.96, 1, 11, 2.8, 2.89, 17.9, 0.0], ["Au", 1.61, 1, 11, 2.81, 2.88, 17.6, -0.01], ["Au", -1.18, 1, 11, 2.85, 2.97, 19.4, 0.01], ["Au", -2.23, 1, 11, 2.81, 2.9, 17.9, -0.01], ["Au", 1.41, 1, 10, 2.81, 2.91, 19.0, 0.0], ["Au", -3.58, 1, 12, 2.8, 2.95, 18.1, 0.01], ["Au", 3.5, 1, 12, 2.82, 2.92, 17.5, 0.0], ["Au", -4.26, 1, 12, 2.84, 2.92, 17.5, 0.0], ["Au", "bulk", null, 12, 2.92, 2.92, 17.5, 0.0]]}, "r²SCAN_structure": {"about": "The relaxed bicrystal, in Cartesian Å. One boundary lies at z = 14.66, and the other at about -1.", "cell": [[2.916, 0.0, 0.0], [0.0, 8.749, 0.0], [0.0, 3.556, 29.326]], "atoms": ["Au 0.73 7.68 0.75", "Au 2.19 5.13 1.52", "Au 0.73 2.63 2.10", "Au 2.19 9.03 2.78", "Au 0.73 6.60 3.52", "Au 2.19 4.13 4.20", "Au 0.73 1.70 4.86", "Au 2.19 8.03 5.57", "Au 0.73 5.59 6.26", "Au 2.19 3.16 6.92", "Au 0.73 9.47 7.61", "Au 2.19 7.05 8.33", "Au 0.73 4.62 8.99", "Au 2.19 2.15 9.66", "Au 0.73 8.47 10.40", "Au 2.19 6.12 11.09", "Au 0.73 3.62 11.66", "Au 2.19 9.82 12.44", "Au 0.73 7.60 13.48", "Au 2.19 5.13 13.70", "Au 0.73 2.60 14.29", "Au 2.19 6.90 15.92", "Au 2.19 9.71 16.07", "Au 2.19 3.99 16.27", "Au 0.73 8.32 18.10", "Au 0.73 5.49 18.16", "Au 0.73 2.46 18.22", "Au 2.19 3.98 20.21", "Au 2.19 6.89 20.22", "Au 2.19 9.77 20.24", "Au 0.73 11.29 22.27", "Au 0.73 5.41 22.29", "Au 0.73 8.32 22.30", "Au 2.19 9.85 24.29", "Au 2.19 6.82 24.35", "Au 2.19 3.99 24.41", "Au 0.73 8.32 26.24", "Au 0.73 11.35 26.44", "Au 0.73 5.41 26.59", "Au 2.19 9.70 28.22", "Au 0.73 7.18 28.81", "Au 2.19 4.71 29.03"]}, "run_times": ["search for the boundary's low forms, on the learned potential NEP89 (in LAMMPS) and the learned potential PET-MAD, 2 runs: 346 to 431 s each on 16 vCPUs (Intel Xeon).", "r²SCAN relaxation of the bulk, in our DFT code (1 atoms): 11 s on 16 vCPUs (AMD EPYC).", "r²SCAN relaxation of one form of the boundary, with single points of it and of the perfect crystal, in our DFT code (42 atoms): 582 s on 16 vCPUs (Intel Xeon Platinum 8259CL).", "r²SCAN single points of the bicrystal and the perfect crystal, in our DFT code (42 atoms): 3,082 s on 16 vCPUs (Intel Xeon).", "search for the weakest cut, on the learned potential PET-MAD (42 atoms): 34 s on 16 vCPUs (Intel Xeon).", "r²SCAN relaxation and single point of the cleaved cell, in our DFT code (42 atoms): 323 s on 16 vCPUs (AMD EPYC).", "PBEsol relaxation of the bulk, in our DFT code (1 atoms): 11 s on 16 vCPUs (AMD EPYC).", "PBEsol single points of the bicrystal and the perfect crystal, in our DFT code (42 atoms): 1,668 s on 16 vCPUs (AMD EPYC 9755).", "PBEsol single point of the cleaved cell, in our DFT code (42 atoms): 207 s on 16 vCPUs (AMD EPYC).", "RPBE relaxation of the bulk, in our DFT code (1 atoms): 11 s on 16 vCPUs (AMD EPYC).", "RPBE single points of the bicrystal and the perfect crystal, in our DFT code (42 atoms): 1,196 s on 16 vCPUs (Intel Xeon).", "RPBE single point of the cleaved cell, in our DFT code (42 atoms): 451 s on 16 vCPUs (AMD EPYC).", "search for the perfect crystal's weakest flat cut, on the learned potential PET-MAD (21 atoms): 16 s on 8 vCPUs (AMD EPYC).", "r²SCAN relaxation and single point of the cleaved cell, in our DFT code, 2 runs (7 to 21 atoms): 191 to 275 s each on 8 vCPUs (Intel Xeon)."]}